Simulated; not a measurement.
{"material": "amorphous Hf₉₁Si₉ oxide", "nominal_atomic_percent": {"Hf": 30.33, "O": 66.67, "Si": 3.0}, "how_its_cells_were_made": "The learned potential PET-MAD-S 1.6 cooled 6 melts of about 99 atoms (starting temperature 4100 to 4500 K) at 90 to 98 K/ps, with its pressure corrected to DFT's, to 45% of their starting temperature, and then to 300 K in a few ps. VASP, in r²SCAN+rVV10 without spin, then relaxed each glass's atoms and volume at 0 K. Springs kept the hot anions from pairing. So fast a quench leaves more disorder than a real glass has, and the composition may really crystallise or unmix.", "cells": 6, "density": {"method": "The volume that VASP's r²SCAN+rVV10 gave after the learned potential's quench.", "known_error": "It was 4% from the measured density (root mean square) in 45 oxide glasses and dense films.", "g_per_cm3": 8.77}, "thermal_conductivity": {"method": "Calculated by the harmonic theory of Allen and Feldman, in r²SCAN+rVV10 without spin, by our plane-wave PAW DFT code. That relaxed each cell's atoms again at its volume, to 0.003 eV/Å, and found its force constants by perturbation theory, at 500 eV and Γ. They were interpolated to 4×4×4 wavevectors, with the long-ranged forces of the Born charges. A mode's diffusivity sums its couplings to the others by the heat flux, and we gave that sum's delta function a Gaussian's standard deviation of 1.1 to 1.2 meV, which is four spacings of the lower half of the modes. The modes have Bose–Einstein statistics, and the structure is frozen at every temperature. Anharmonicity, the long free paths of sound waves, any electrons' heat and a film's interfaces are left out.", "known_error": "It usually reads low, and it failed its check on films. For about 55 bulk oxide glasses at room temperature, it gave a median 0.8 of the measured value, and 0.65 to 1.1 for eight in ten. About a quarter of those were measured as diffusivities, which we multiplied by our own heat capacities. For 19 oxide and nitride films the median was 0.8 too, but that range was 0.5 to 1.6, and it predicted the changes between one laboratory's films no better than assuming none. In–Zn and In–Ga–Zn oxides read 0.45 to 0.75, and no oxide of Hf or Zr could be checked. Other temperatures are nearly unchecked, and the cold values can be much lower still, as Si₃N₄'s was at 100 K.", "numerical_tests": "In tests on three to fourteen oxide cells each, other k-points, a higher cutoff or HSE06 moved the value at 300 K by under 2%. Twice the atoms moved Al₂O₃'s by 2%, and SiO₂'s by −1 ± 8%. VASP's force constants, with our own sum, agreed within 3% in two cells.", "cautions": ["Some of these results are doubtful; see the notes after them."], "at_300_k_w_per_m_k": 0.794, "its_standard_error_over_the_cells": 0.02, "by_cell_at_300_k_w_per_m_k": {"1": 0.732, "2": 0.79, "3": 0.804, "4": 0.822, "5": 0.839, "6": 0.778}, "thermal_diffusivity_at_300_k_mm2_per_s": 0.32, "by_temperature_w_per_m_k": {"100 K": 0.392, "150 K": 0.539, "200 K": 0.651, "250 K": 0.734, "300 K": 0.794, "400 K": 0.87, "500 K": 0.913, "600 K": 0.938}, "notes_on_the_results": {"cautions": ["In cell 4, some interpolated modes away from Γ are imaginary, and are left out."]}}, "minimum_thermal_conductivity": {"method": "Cahill and Pohl's formula, for comparison, with the speeds of sound from Voigt's averages of VASP's r²SCAN+rVV10 elastic constants. For those a learned potential proposed how the ions follow a strain.", "known_error": "For about 75 oxides and nitrides, the value at 300 K was a median 1.0 times the measured one, and 0.7 to 1.6 for eight in ten. Such cells' Young's moduli average about a fifth under the measured ones, so the speeds are probably a tenth low.", "longitudinal_and_transverse_speeds_km_per_s": [4.9, 2.57], "at_300_k_w_per_m_k": 0.93, "at_high_temperature_w_per_m_k": 1.0}, "thermodynamics": {"method": "Our harmonic sums over the same r²SCAN+rVV10 modes of our DFT code, at constant volume.", "known_error": "They weren't checked against measurements. They leave out anharmonicity, expansion, the glass transition and the configurational entropy.", "heat_capacity_j_per_g_k": {"100 K": 0.119, "150 K": 0.177, "200 K": 0.222, "250 K": 0.257, "300 K": 0.282, "400 K": 0.316, "500 K": 0.336, "600 K": 0.348}, "vibrational_entropy_at_300_k_j_per_k_and_mole_of_atoms": 19.9, "zero_point_energy_mev_per_atom": 70.7}, "vibrations": {"method": "Our sums over the same harmonic r²SCAN+rVV10 modes and Allen–Feldman diffusivities of our DFT code, with the cells pooled. A participation ratio is 1 where all atoms share a mode's energy equally.", "known_error": "They weren't checked against measurements. In four cells of various glasses, VASP's wavenumbers agreed within about 5 cm⁻¹ (root mean square). So small a cell describes the lowest band poorly, and overstates a localised mode's participation ratio.", "columns": ["per cent of the modes", "their mean diffusivity in mm²/s", "per cent of the conductivity at 300 K", "their mean participation ratio at Γ", "per cent of the infrared intensity at Γ, by the Born charges of every cell"], "by_wavenumber_per_cm": {"0 to 100": [10.1, 0.505, 21.1, 0.22, 0.8], "100 to 200": [18.6, 0.352, 26.4, 0.29, 4.4], "200 to 300": [15.0, 0.256, 14.4, 0.36, 16.1], "300 to 400": [12.8, 0.279, 11.9, 0.33, 24.0], "400 to 500": [13.2, 0.297, 11.4, 0.32, 20.3], "500 to 600": [12.0, 0.27, 7.9, 0.3, 15.0], "600 to 700": [7.1, 0.311, 4.4, 0.27, 6.5], "700 to 800": [5.5, 0.232, 2.1, 0.18, 4.3], "800 to 900": [3.3, 0.086, 0.4, 0.07, 3.3], "900 to 1000": [1.7, 0.055, 0.1, 0.04, 3.2], "1000 to 1100": [0.7, 0.071, 0.0, 0.03, 1.9], "1100 to 1200": [0.1, 0.051, 0.0, 0.02, 0.2]}}, "dielectric_response": {"method": "Perturbation theory in r²SCAN+rVV10 by our DFT code, on a shifted 2×2×2 mesh, with the ions' part from the harmonic modes at Γ. One soft mode can dominate that part in a cell, so these are medians over every cell.", "known_error": "These weren't themselves checked against measurements. In 356 oxide cells both constants were a median 2% above those of a method in VASP, whose static constant erred by about 25% against measured oxides. That one was 1.6 to 1.8 times too high for five of nine films with much La or Zr, and only 0.4 to 0.6 of the four highest measured constants, those of Nb₂O₅, SrTa₂O₆, LaLuO₃ and a bismuth borate.", "electronic_dielectric_constant": 4.19, "static_dielectric_constant": 19.0, "mean_born_charges_e": {"Hf": 4.98, "O": -2.43, "Si": 3.6}}, "run_times": ["r²SCAN+rVV10 relaxation, perturbation theory with a field and Allen–Feldman sums in our DFT code, 6 runs (99 atoms): 733 to 894 s each on 16 vCPUs (AMD EPYC)."]}